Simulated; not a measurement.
{"material": "Eu on 4H-SiC(000-1)", "family": "contacts to silicon carbide", "design": {"semiconductor": "4H-SiC", "face": "(000-1)", "contact": "Eu"}, "name": "Eu on 4H-SiC(000-1)", "semiconductor": "4H-SiC", "semiconductor_face": "(000-1)", "contact": "Eu", "contact_structure": "bcc", "contact_space_group": "Im-3m", "spin": "collinear, started from parallel moments", "terminating_element": null, "segregated_element": null, "method": "Periodic cells of alternating semiconductor and contact, each with two interfaces and its own orientation of the contact, which takes the strain. The learned potential PET-MAD chose each cell's endings and arrangement. Our DFT code then relaxed all but the semiconductor's middle in r²SCAN (PAW, 480 eV). A barrier joins r²SCAN's Fermi level to the bulk's HSE06 band edges through the electrostatic potential in that middle, with spin–orbit coupling in the valence edge. It is the named face's, and the interface energy is the mean of that face's and the opposite one's. The interface energy is against the bulk semiconductor and the strained contact, whose strain energy is r²SCAN's, at the chemical potentials given, which are in the middle of any range that is left free, and against the pure element for any added atoms. What any stress in that crystal adds to their difference is taken out. The comparison with measurements doesn't test that strain energy. The interface energy with no reservoir has each cell at the potentials that favour it least, of those that the two crystals allow. A relaxation has settled once its forces are under 0.12 eV/Å and the next step promises under 0.03 eV, or once they are under 0.35 eV/Å and two steps have gained under 0.03 eV.", "check_against_measurements": {"summary": "This method failed its comparison with measurements on such contacts. Against 8 published barriers of cleanly laid or reacted contacts on bare 6H-SiC, it was 0.39 eV off (root mean square), and 0.18 eV too high on average. Seven more, on oxygen-covered 3C-SiC, were 0.71 eV too low. Over all 15, the difference between two contacts was 0.51 eV off, which is worse than the 0.41 eV of predicting none, and had the right sign in only 12 of 23 pairs that differ by 0.2 eV or more. Most compounds, and interface energies, are unchecked. The calculated gaps are 0.11 to 0.14 eV under the measured ones in Hara's thesis (Kyoto University). So these values are this method's, and aren't known to be a real contact's.", "properties": {}}, "notes": ["with one cell, the barrier is that of the arrangement found, and another search could give a different one", "on this polar face the barrier is rough, as the potential's slope in the semiconductor's middle is followed in a straight line to the face", "every interface is clean and at 0 K; the search lets the outer 3 to 4 Å of each crystal mix, which for a reactive metal can take up most or all of the contact, as that may be only 11 Å thick", "the search is short and can miss the lowest arrangement, and the barriers have no image lowering or band bending", "the k-mesh is shifted to leave out the zone's centre, so states at a band's very edge aren't sampled; a negative barrier means that the Fermi level lies in the band, and its size is rough", "VASP supplied the band edges' small steps from the k-mesh to the true extrema, and the spin–orbit shift", "the learned potential was given Sr in place of Eu", "the search could add or remove outer atoms, so the element that meets the contact needn't be the one that usually ends this face"], "electron_barrier_eV": 2.4, "hole_barrier_eV": 0.73, "hse06_band_gap_eV": 3.14, "interface_energy_J_per_m2": 0.97, "interface_energy_with_no_reservoir_J_per_m2": 1.23, "values_are": "means over the cells", "cells_without_a_result": 0, "barrier_standard_error_eV": 0.27, "barrier_standard_error_is": "from the 0.27 eV by which such a contact's cells usually scatter", "chemical_potentials_against_the_elements_eV": {"Si": -0.36, "C": -0.36, "Eu": 0.0}, "cells": [{"contact_face": "(110)", "contact_strains_percent": [-2.2, -4.2], "area_angstrom2": 65.5, "formula": "C64Eu25Si70", "electron_barrier_eV": 2.4, "hole_barrier_eV": 0.73, "interface_energy_J_per_m2": 0.97, "rough_electron_barrier_at_the_opposite_face_eV": 1.63, "k_mesh": [4, 4, 1], "largest_force_eV_per_angstrom": 0.084, "relaxation_settled": true, "thickest_mixed_layer_angstrom": 0.0, "contact_atoms": 25, "contact_atoms_over_3.6_angstrom_from_the_semiconductors": 15, "structure_from_the_learned_potential": {"lattice_angstrom": [[-3.076, 5.327, 0.0], [-7.689, -7.991, 0.0], [-1.071, 1.989, 39.527]], "species": ["Eu", "Eu", "Eu", "Eu", "Eu", "Si", "Si", "Si", "Si", "Si", "Si", "Si", "Si", "C", "C", "C", "C", "C", "C", "C", "C", "Si", "Si", "Si", "Si", "Si", "Si", "Si", "Si", "C", "C", "C", "C", "C", "C", "C", "C", "Si", "Si", "Si", "Si", "Si", "Si", "Si", "Si", "C", "C", "C", "C", "C", "C", "C", "C", "Si", "Si", "Si", "Si", "Si", "Si", "Si", "Si", "C", "C", "C", "C", "C", "C", "C", "C", "Si", "Si", "Si", "Si", "Si", "Si", "Si", "Si", "C", "C", "C", "C", "C", "C", "C", "C", "Si", "Si", "Si", "Si", "Si", "Si", "Si", "Si", "C", "C", "C", "C", "C", "C", "C", "C", "Si", "Si", "Si", "Si", "Si", "Si", "Si", "Si", "C", "C", "C", "C", "C", "C", "C", "C", "Si", "Si", "Si", "Si", "Si", "Si", "Si", "Si", "C", "C", "C", "C", "C", "C", "C", "C", "Si", "Si", "Si", "Si", "Si", "Si", "Eu", "Eu", "Eu", "Eu", "Eu", "Eu", "Eu", "Eu", "Eu", "Eu", "Eu", "Eu", "Eu", "Eu", "Eu", "Eu", "Eu", "Eu", "Eu", "Eu"], "cartesian_positions_angstrom": [[-7.738, -1.637, -13.241], [-4.347, -3.465, -13.224], [-7.942, -5.407, -13.171], [-3.752, 4.085, -13.121], [-4.155, 0.424, -13.114], [-6.167, 0.003, -10.464], [-6.114, -5.327, -10.457], [-4.655, 2.633, -10.441], [-7.671, -7.916, -10.401], [-1.6, 2.666, -10.398], [-7.673, -2.71, -10.37], [-3.002, -0.037, -10.352], [-4.629, -2.591, -10.338], [-4.594, 0.854, -9.808], [-3.122, 3.589, -9.806], [-4.608, -4.404, -9.793], [-7.69, -4.488, -9.793], [-9.189, -1.765, -9.767], [-6.181, -1.748, -9.745], [-1.525, 0.916, -9.728], [-3.061, -1.793, -9.718], [-3.091, 3.565, -7.892], [-4.609, 0.879, -7.89], [-4.612, -4.428, -7.885], [-7.689, -4.454, -7.886], [-9.216, -1.77, -7.874], [-6.161, -1.764, -7.86], [-1.534, 0.897, -7.853], [-3.069, -1.781, -7.845], [-9.228, -3.555, -7.276], [-6.157, -3.549, -7.268], [-3.083, 1.787, -7.268], [-6.145, 1.766, -7.257], [-7.692, -0.873, -7.25], [-7.681, -6.217, -7.248], [-4.613, -0.888, -7.252], [-1.538, -0.88, -7.243], [-7.686, -6.213, -5.352], [-6.153, -3.55, -5.361], [-4.613, -0.886, -5.354], [-9.227, -3.552, -5.365], [-7.691, -0.883, -5.354], [-6.15, 1.772, -5.356], [-1.536, -0.885, -5.35], [-3.079, 1.781, -5.362], [-9.226, -1.778, -4.725], [-4.616, -4.436, -4.723], [-3.075, -1.777, -4.724], [-7.69, -4.437, -4.726], [-6.152, -1.774, -4.725], [-4.612, 0.889, -4.723], [-3.074, 3.553, -4.725], [-1.54, 0.893, -4.725], [-9.227, -1.776, -2.832], [-4.614, -4.44, -2.832], [-3.076, -1.776, -2.832], [-7.69, -4.44, -2.832], [-6.152, -1.776, -2.832], [-4.614, 0.888, -2.832], [-3.076, 3.552, -2.832], [-1.538, 0.888, -2.832], [-7.69, -2.664, -2.209], [-6.152, 0.0, -2.209], [-4.614, 2.664, -2.209], [-6.152, -5.327, -2.209], [-4.614, -2.664, -2.209], [-3.076, 0.0, -2.209], [-1.538, 2.664, -2.209], [0.0, 0.0, -2.209], [-7.69, -2.664, -0.315], [-6.152, 0.0, -0.315], [-4.614, 2.664, -0.315], [-6.152, -5.327, -0.315], [-4.614, -2.664, -0.315], [-3.076, 0.0, -0.315], [-1.538, 2.664, -0.315], [0.0, 0.0, -0.315], [-9.227, -1.776, 0.315], [-4.614, -4.44, 0.315], [-3.076, -1.776, 0.315], [-7.69, -4.44, 0.315], [-6.152, -1.776, 0.315], [-4.614, 0.888, 0.315], [-3.076, 3.552, 0.315], [-1.538, 0.888, 0.315], [-9.227, -1.776, 2.203], [-4.614, -4.44, 2.203], [-3.076, -1.776, 2.203], [-7.69, -4.44, 2.203], [-6.152, -1.776, 2.203], [-4.614, 0.888, 2.203], [-3.076, 3.552, 2.203], [-1.538, 0.888, 2.203], [-7.69, -6.215, 2.826], [-6.152, -3.552, 2.826], [-4.614, -0.888, 2.826], [-9.227, -3.552, 2.826], [-7.69, -0.888, 2.826], [-6.152, 1.776, 2.826], [-1.538, -0.888, 2.826], [-3.076, 1.776, 2.826], [-7.682, -6.211, 4.736], [-6.157, -3.564, 4.724], [-4.609, -0.886, 4.716], [-9.228, -3.552, 4.739], [-7.702, -0.888, 4.724], [-6.151, 1.776, 4.727], [-1.533, -0.894, 4.73], [-3.078, 1.782, 4.73], [-9.23, -1.784, 5.373], [-4.612, -4.44, 5.348], [-3.08, -1.772, 5.345], [-7.697, -4.438, 5.373], [-6.155, -1.779, 5.312], [-4.612, 0.882, 5.344], [-3.069, 3.555, 5.375], [-1.535, 0.889, 5.347], [-6.154, -1.78, 7.175], [-1.534, 0.888, 7.229], [-4.612, 0.928, 7.252], [-3.038, -1.797, 7.252], [-4.656, -4.467, 7.261], [-3.117, 3.526, 7.306], [-7.655, -4.462, 7.303], [-9.228, -1.738, 7.304], [-6.146, -0.016, 7.814], [-4.623, -2.656, 7.815], [-4.628, 2.653, 7.853], [-6.149, -5.328, 7.867], [-7.67, -2.654, 7.869], [-3.072, 0.0, 7.856], [-0.013, -0.001, 7.901], [-1.543, 2.65, 7.9], [-6.085, -0.336, 9.663], [-4.869, -2.448, 9.665], [-7.327, -2.457, 9.737], [-2.838, 0.134, 9.733], [-1.576, 2.298, 9.776], [-0.332, 0.141, 9.78], [-4.854, 2.519, 10.46], [-6.05, -5.275, 10.487], [-9.078, -3.468, 12.184], [-5.305, -1.287, 12.374], [-1.782, 0.747, 12.461], [-7.572, -6.141, 15.861], [-3.285, 3.436, 15.758], [-3.593, -0.292, 16.13], [-6.96, 1.313, 15.51], [-7.264, -2.412, 16.023], [-1.719, 0.786, 19.427], [-5.131, 2.366, 19.229], [-5.43, -1.358, 19.466], [-5.71, -5.072, 19.232], [-9.144, -3.501, 19.353], [-3.587, -0.272, 22.859], [-6.959, 1.311, 22.763], [-7.293, -2.409, 22.796], [-7.572, -6.131, 22.805], [-3.29, 3.442, 22.832]]}, "structure_relaxed_in_r2scan": {"lattice_angstrom": [[-3.076, 5.327, 0.0], [-7.689, -7.991, 0.0], [-0.954, 1.887, 38.056]], "species": ["Eu", "Eu", "Eu", "Eu", "Eu", "Si", "Si", "Si", "Si", "Si", "Si", "Si", "Si", "C", "C", "C", "C", "C", "C", "C", "C", "Si", "Si", "Si", "Si", "Si", "Si", "Si", "Si", "C", "C", "C", "C", "C", "C", "C", "C", "Si", "Si", "Si", "Si", "Si", "Si", "Si", "Si", "C", "C", "C", "C", "C", "C", "C", "C", "Si", "Si", "Si", "Si", "Si", "Si", "Si", "Si", "C", "C", "C", "C", "C", "C", "C", "C", "Si", "Si", "Si", "Si", "Si", "Si", "Si", "Si", "C", "C", "C", "C", "C", "C", "C", "C", "Si", "Si", "Si", "Si", "Si", "Si", "Si", "Si", "C", "C", "C", "C", "C", "C", "C", "C", "Si", "Si", "Si", "Si", "Si", "Si", "Si", "Si", "C", "C", "C", "C", "C", "C", "C", "C", "Si", "Si", "Si", "Si", "Si", "Si", "Si", "Si", "C", "C", "C", "C", "C", "C", "C", "C", "Si", "Si", "Si", "Si", "Si", "Si", "Eu", "Eu", "Eu", "Eu", "Eu", "Eu", "Eu", "Eu", "Eu", "Eu", "Eu", "Eu", "Eu", "Eu", "Eu", "Eu", "Eu", "Eu", "Eu", "Eu"], "cartesian_positions_angstrom": [[-7.812, -1.577, -13.172], [-4.602, -3.68, -12.816], [-7.937, -5.289, -12.917], [-3.758, 4.11, -12.878], [-4.34, 0.497, -12.912], [-6.19, -0.025, -10.468], [-6.108, -5.35, -10.452], [-4.668, 2.617, -10.443], [-7.642, -7.893, -10.395], [-1.633, 2.658, -10.395], [-7.662, -2.741, -10.435], [-2.978, -0.056, -10.397], [-4.621, -2.561, -10.25], [-4.592, 0.828, -9.838], [-3.138, 3.595, -9.814], [-4.613, -4.394, -9.795], [-7.699, -4.507, -9.809], [-9.162, -1.779, -9.75], [-6.196, -1.762, -9.72], [-1.525, 0.905, -9.724], [-3.05, -1.789, -9.687], [-3.098, 3.568, -7.899], [-4.607, 0.864, -7.91], [-4.614, -4.427, -7.88], [-7.691, -4.469, -7.9], [-9.207, -1.778, -7.87], [-6.168, -1.769, -7.846], [-1.533, 0.892, -7.853], [-3.064, -1.781, -7.826], [-9.226, -3.565, -7.277], [-6.163, -3.557, -7.262], [-3.087, 1.782, -7.277], [-6.141, 1.758, -7.256], [-7.693, -0.872, -7.239], [-7.678, -6.226, -7.245], [-4.616, -0.895, -7.242], [-1.538, -0.881, -7.23], [-7.686, -6.218, -5.352], [-6.157, -3.556, -5.357], [-4.613, -0.887, -5.348], [-9.228, -3.558, -5.366], [-7.692, -0.883, -5.346], [-6.147, 1.767, -5.354], [-1.534, -0.886, -5.344], [-3.08, 1.779, -5.365], [-9.226, -1.782, -4.726], [-4.614, -4.436, -4.724], [-3.073, -1.78, -4.725], [-7.691, -4.442, -4.726], [-6.152, -1.777, -4.727], [-4.609, 0.888, -4.723], [-3.074, 3.551, -4.725], [-1.54, 0.891, -4.726], [-9.227, -1.776, -2.832], [-4.614, -4.44, -2.832], [-3.076, -1.776, -2.832], [-7.69, -4.44, -2.832], [-6.152, -1.776, -2.832], [-4.614, 0.888, -2.832], [-3.076, 3.552, -2.832], [-1.538, 0.888, -2.832], [-7.69, -2.664, -2.209], [-6.152, 0.0, -2.209], [-4.614, 2.664, -2.209], [-6.152, -5.327, -2.209], [-4.614, -2.664, -2.209], [-3.076, 0.0, -2.209], [-1.538, 2.664, -2.209], [0.0, 0.0, -2.209], [-7.69, -2.664, -0.315], [-6.152, 0.0, -0.315], [-4.614, 2.664, -0.315], [-6.152, -5.327, -0.315], [-4.614, -2.664, -0.315], [-3.076, 0.0, -0.315], [-1.538, 2.664, -0.315], [0.0, 0.0, -0.315], [-9.227, -1.776, 0.315], [-4.614, -4.44, 0.315], [-3.076, -1.776, 0.315], [-7.69, -4.44, 0.315], [-6.152, -1.776, 0.315], [-4.614, 0.888, 0.315], [-3.076, 3.552, 0.315], [-1.538, 0.888, 0.315], [-9.227, -1.776, 2.203], [-4.614, -4.44, 2.203], [-3.076, -1.776, 2.203], [-7.69, -4.44, 2.203], [-6.152, -1.776, 2.203], [-4.614, 0.888, 2.203], [-3.076, 3.552, 2.203], [-1.538, 0.888, 2.203], [-7.69, -6.215, 2.826], [-6.152, -3.552, 2.826], [-4.614, -0.888, 2.826], [-9.227, -3.552, 2.826], [-7.69, -0.888, 2.826], [-6.152, 1.776, 2.826], [-1.538, -0.888, 2.826], [-3.076, 1.776, 2.826], [-7.678, -6.209, 4.736], [-6.152, -3.56, 4.72], [-4.603, -0.882, 4.717], [-9.224, -3.549, 4.741], [-7.696, -0.883, 4.72], [-6.146, 1.779, 4.729], [-1.529, -0.892, 4.729], [-3.074, 1.786, 4.729], [-9.221, -1.778, 5.378], [-4.608, -4.436, 5.351], [-3.072, -1.767, 5.356], [-7.689, -4.433, 5.379], [-6.149, -1.774, 5.308], [-4.604, 0.887, 5.355], [-3.066, 3.557, 5.378], [-1.532, 0.891, 5.349], [-6.142, -1.77, 7.163], [-1.525, 0.894, 7.225], [-4.598, 0.933, 7.259], [-3.029, -1.786, 7.26], [-4.644, -4.455, 7.254], [-3.102, 3.536, 7.296], [-7.644, -4.448, 7.3], [-9.212, -1.732, 7.3], [-6.139, -0.002, 7.813], [-4.611, -2.649, 7.816], [-4.611, 2.664, 7.895], [-6.136, -5.318, 7.902], [-7.648, -2.64, 7.868], [-3.059, 0.009, 7.875], [0.005, 0.008, 7.895], [-1.529, 2.662, 7.895], [-6.106, -0.286, 9.658], [-4.838, -2.474, 9.66], [-7.346, -2.461, 9.752], [-2.876, 0.112, 9.754], [-1.58, 2.409, 9.766], [-0.243, 0.091, 9.765], [-4.824, 2.541, 10.427], [-6.065, -5.278, 10.429], [-9.014, -3.42, 12.097], [-4.944, -1.074, 12.126], [-1.615, 0.843, 12.189], [-7.76, -6.292, 15.51], [-3.596, 3.219, 14.738], [-3.733, -0.409, 15.725], [-7.042, 1.223, 14.708], [-7.163, -2.361, 15.669], [-1.982, 0.627, 18.972], [-5.227, 2.29, 18.105], [-5.4, -1.36, 19.052], [-5.634, -5.064, 18.292], [-9.301, -3.606, 18.403], [-3.652, -0.308, 22.349], [-6.9, 1.378, 21.635], [-7.339, -2.483, 21.944], [-7.555, -6.158, 21.744], [-3.371, 3.402, 21.756]]}}], "notes_on_the_results": {"notes": ["a thin film of so reactive a metal may not keep the strain whose energy is taken out of the interface energy, and that strain energy is worth about 0.03 J/m², or 3% of the interface energy", "the search could add or remove atoms at the chemical potentials given, as if from a reservoir, and the interface energy includes what that gained; had the two crystals been their only source, with pure elements left over, the same cells would give 1.23 J/m², or less if those elements reacted in turn", "the learned potential has this contact's own cell up to 8% from r²SCAN's, so its choice of cells is less sure", "the learned potential has no spin; in r²SCAN the moments were started parallel, and some may have turned over; no other start was tried, though another order may lie lower, and the real crystal may be antiferromagnetic or nonmagnetic"]}, "run_times": ["structure search with the learned potential PET-MAD (159 atoms): 994 s on 16 vCPUs (AMD EPYC).", "r²SCAN relaxation in our DFT code (159 atoms): 1,421 s on 16 vCPUs (AMD EPYC).", "r²SCAN single point in our DFT code (159 atoms): 6,796 s on 16 vCPUs (AMD EPYC).", "r²SCAN relaxation of the bulk contact, strained and unstrained, in our DFT code (1 atoms): 23 s on 4 vCPUs (AMD EPYC)."]}